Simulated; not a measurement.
{"formula": "CsK2TaTe4", "space_group": "I-42m", "property": "Bader charges", "method": {"name": "r²SCAN+rVV10, with Bader's analysis of the density", "program": "our DFT code", "known_error": "In our tests on over 100 crystals, our DFT code's and VASP's mean charges of an element differed by 0.01 e in the median, and by about 0.3 e at most, in perchlorates, where our DFT code's match a calculation with all the electrons."}, "notes": ["A Bader charge is not an oxidation state: in a salt it's usually smaller, and in an alloy it also counts how the atoms share the space.", "Our own script averages the atoms' charges, and gives any maximum of the density on a bond between two like atoms of a non-metal or metalloid to those atoms.", "The values leave out spin–orbit coupling.", "The remaining notes are on the crystal's structure and ground state.", "The gap in r²SCAN+rVV10 is typically 20 to 30% too narrow, by our tests.", "With spin–orbit coupling a gap in r²SCAN+rVV10 is usually too narrow, so it needn't be nearer the real one than the gap without."], "values": {"mean_charges_e": {"Cs": 0.75, "K": 0.81, "Ta": 1.48, "Te": -0.96}, "mean_basin_volumes_Å3": {"Cs": 39.2, "K": 24.2, "Ta": 18.9, "Te": 55.0}}, "structure": {"cell": {"a": 8.464, "c": 9.121}, "sites": [["Cs", "2a", 0, 0, 0], ["K", "4c", 0, 0.5, 0], ["Ta", "2b", 0, 0, 0.5], ["Te", "8i", 0.1794, 0.1794, 0.3347]], "relaxed_in": "r²SCAN+rVV10", "starting_structure": "a calculated one from the Open Quantum Materials Database"}, "ground_state": {"method": "r²SCAN+rVV10", "program": "our DFT code", "energy_above_hull_meV_per_atom": 35, "magnetic_order": "none"}, "run_times": {"this_property": ["Our DFT code, r²SCAN+rVV10 single point with Bader charges (8 atoms, 5×5×5 k-mesh): 16 s on 4 vCPUs (AMD EPYC)."]}}